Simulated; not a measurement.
{"material": "amorphous SiO₂/largely crystalline HfO₂ with an oxide layer of 50% V and 50% Y", "family": "dipole layers between amorphous silica and largely crystalline hafnia", "design": {"dopant": "V", "codopant": "Y", "share": 50}, "added_cations_1e14_per_cm2": {"V": 3.63, "Y": 3.63}, "method": "Learned potentials made this structure. NEP89 quenched the two films, and PET-MAD relaxed them, and then, with every mass set to 25 u, melted the middle of the stack at 5000 K, held it at 3200 K for 4.5 ps, cooled it to 1400 K in 9 ps and then to 100 K, and relaxed it. r²SCAN at 500 eV (PAW, Γ point, dipole correction) then relaxed it for up to 12 steps, towards 0.12 eV/Å. Atoms tagged 0 stayed where the potentials put them, and those tagged 2 moved as one body. The undoped stacks' and crystalline oxides' values were calculated beforehand in the DFT code, with the same PAW files. A threshold shift is the vacuum step of a blank, which is the same stack with a layer of HfO₂, less this stack's.", "check_against_measurements": "This method missed its check: for six elements, differences between mean shifts were 0.32 V off, where 0.25 was allowed and predicting no change gives 0.44. That supports a large change's direction, and not its size. The other quantities are unchecked. No measured shift was compared for V. Measured with Y alone, in other stacks: −0.14 V for 0.1 nm of its oxide, and −0.22 V for 0.7 nm (Zheng et al., IEEE Transactions on Electron Devices, 2022).", "limits": "There is no silicon channel, gate metal or fixed charge, and the layer was put at the interface by hand. The potentials have no explicit long-range electrostatics. PET-MAD's energies favour large dipoles more than r²SCAN's do, so it probably exaggerates differences between layers. The slab's free faces can set its gap. The melt's height is fixed by an assumed volume for each oxide, which the added thickness mostly repeats.", "note": "This is one small glass. Its step scatters from glass to glass by 0.6 to 1.2 V, depending on the layer, so only the mean of many is a prediction. A state's shares are as the DFT code divides it among the atoms, and another division would give other shares.", "zero_of_the_shifts": "The blank only adds HfO₂ to HfO₂, which should shift nothing, yet its vacuum step lies 0.26 ± 0.05 V from that of the stack with no layer, for an unknown cause. So the zero of these shifts is unsure by about that much, and those from the blank were mostly more negative than the measured ones. This layer's mean shift is negative from the blank and positive from the stack with no layer, so the calculation doesn't show which way it moves a threshold.", "threshold_shift_of_all_cells_V": {"mean": -0.261, "standard_error": 0.068, "cells": 127, "mean_from_the_stack_with_no_layer": 0.007}, "r2SCAN": {"vacuum_step_hafnia_less_silica_eV": -1.26, "slab_gap_eV": 2.197, "highest_filled_state_shares": {"Si": 0.0, "O": 0.95, "Hf": 0.05, "V": 0.0, "Y": 0.0}, "lowest_empty_state_shares": {"Si": 0.0, "O": 0.27, "Hf": 0.01, "V": 0.7, "Y": 0.01}, "threshold_shift_V": -0.761, "largest_force_left_eV_per_angstrom": 0.1, "dopants": {"V": {"effective_coordination_number": 3.77, "oxygen_bond_angstrom": 1.708, "share_of_its_oxygens_on_Si": 0.27, "share_of_its_oxygens_on_Hf": 0.4}, "Y": {"effective_coordination_number": 5.42, "oxygen_bond_angstrom": 2.258, "share_of_its_oxygens_on_Si": 0.09, "share_of_its_oxygens_on_Hf": 0.68}}, "Si_O_Si_bridges": 44, "oxygens_on_one_Si": 8, "O_O_bonds": 0}, "structure_from_the_learned_potentials": {"cell_angstrom": [10.5, 10.5, 29.0], "elements": "Si O O Si O O Si O O O O O O O O O O O Si Si O Si O O O O Si Si O O Si O O Si Si O Si O Si Si O O O O Si Si O O O O O O O Si Si O O O Si Si Si O O Si O O O Si O O O Si O Hf Hf O Hf O O O Hf O O Hf O O O O O O Hf Hf Hf O O O O Hf O Hf Hf O O Hf Hf O O Hf O Hf Hf O Hf O Hf O Hf O O O O O Hf O O Hf O O O Hf O O O O O O O O O O O Hf O Hf V O O Y O V Y O Y O O O O O O O O V O O Y O O V", "tags": "110110010111001001101111011001000100010100000111100100100011011010001010111222122112212221121211222211121221122221121111221122121121211221221112111111111111111111111111", "positions_angstrom": [[4.69, 10.356, 11.236], [3.414, 6.636, 9.602], [6.627, 9.704, 5.161], [9.952, 1.962, 11.738], [8.966, 6.634, 11.318], [6.718, 4.893, 7.355], [4.509, 2.993, 8.068], [5.879, 2.943, 8.935], [7.6, 8.615, 7.453], [0.911, 1.328, 12.164], [6.966, 5.405, 12.288], [7.681, 9.452, 9.938], [5.556, 5.339, 5.018], [1.045, 4.351, 5.678], [4.438, 10.014, 9.666], [8.348, 3.036, 8.018], [1.243, 9.675, 5.292], [7.627, 4.657, 9.924], [9.927, 7.308, 10.194], [0.204, 8.68, 6.068], [4.706, 8.906, 12.008], [7.648, 10.26, 11.35], [3.553, 0.811, 11.873], [2.123, 8.876, 9.514], [4.457, 6.346, 7.137], [8.818, 0.861, 11.405], [2.193, 7.447, 10.272], [7.862, 9.688, 6.238], [9.864, 2.401, 5.981], [0.842, 6.556, 10.08], [4.021, 10.445, 8.177], [7.293, 3.114, 5.57], [2.915, 6.08, 5.044], [0.935, 2.284, 9.423], [3.371, 5.82, 8.2], [4.822, 3.277, 6.488], [7.117, 3.914, 8.598], [10.257, 8.92, 10.291], [1.555, 5.878, 5.934], [7.532, 5.976, 10.848], [3.652, 4.265, 8.617], [3.831, 10.454, 5.057], [1.917, 5.953, 7.515], [3.85, 1.557, 8.267], [6.113, 4.17, 6.016], [2.41, 1.994, 11.902], [6.724, 7.083, 9.914], [8.014, 0.68, 14.545], [6.179, 0.479, 11.417], [1.891, 1.73, 5.91], [5.171, 9.845, 7.196], [2.267, 2.503, 10.333], [8.015, 0.734, 6.726], [0.844, 2.901, 6.414], [7.68, 9.615, 14.26], [9.223, 9.119, 5.56], [2.683, 10.059, 7.342], [0.941, 3.118, 8.028], [0.711, 9.568, 9.109], [7.656, 8.129, 8.996], [2.395, 0.167, 5.855], [2.208, 7.769, 11.858], [7.814, 9.308, 12.66], [8.362, 2.306, 6.547], [0.718, 0.677, 9.108], [4.749, 7.971, 5.138], [0.517, 7.113, 5.676], [4.431, 6.442, 5.523], [9.012, 7.208, 8.869], [0.293, 8.938, 7.675], [10.197, 2.783, 10.353], [5.069, 9.499, 5.597], [4.78, 7.581, 20.334], [6.565, 1.875, 19.911], [9.244, 2.199, 14.805], [3.688, 9.098, 22.163], [4.806, 7.35, 22.452], [6.171, 0.347, 23.924], [2.915, 5.295, 19.077], [3.687, 5.603, 22.164], [4.804, 0.349, 22.449], [7.387, 7.284, 20.001], [7.374, 8.375, 17.504], [7.469, 9.092, 23.553], [3.688, 2.101, 22.162], [5.725, 5.418, 14.659], [8.939, 5.596, 22.164], [6.215, 2.093, 21.966], [8.613, 0.343, 23.974], [1.899, 7.591, 18.947], [10.202, 5.637, 16.015], [2.221, 9.097, 23.556], [4.177, 3.862, 18.356], [3.364, 3.85, 23.976], [7.944, 5.281, 18.013], [2.072, 0.11, 19.681], [8.613, 3.841, 23.973], [4.803, 3.851, 22.45], [8.618, 7.344, 23.98], [7.466, 2.092, 23.55], [1.727, 1.987, 16.706], [9.45, 2.879, 12.979], [5.384, 5.721, 18.49], [2.218, 2.099, 23.552], [0.986, 5.77, 19.704], [0.922, 3.849, 23.926], [8.94, 9.092, 22.163], [6.382, 8.964, 19.803], [8.26, 5.846, 14.94], [10.057, 7.344, 22.455], [10.053, 3.844, 22.45], [0.969, 9.088, 21.972], [7.468, 5.593, 23.553], [10.135, 0.524, 20.386], [3.773, 0.528, 18.802], [3.37, 7.351, 23.982], [0.982, 1.888, 19.923], [5.2, 3.808, 20.221], [10.224, 7.174, 20.345], [5.007, 0.405, 20.403], [6.217, 9.09, 21.968], [6.176, 7.344, 23.926], [3.821, 7.197, 18.63], [0.021, 3.836, 20.175], [6.172, 3.847, 23.924], [2.218, 5.599, 23.556], [0.202, 2.165, 18.06], [0.965, 2.093, 21.968], [7.447, 0.151, 19.65], [9.2, 3.667, 18.261], [6.216, 5.594, 21.968], [4.414, 7.314, 16.684], [0.966, 5.593, 21.97], [7.835, 3.487, 19.83], [5.284, 1.984, 18.31], [3.364, 0.35, 23.974], [8.938, 2.092, 22.16], [9.956, 7.382, 17.008], [0.927, 7.344, 23.931], [0.922, 0.349, 23.925], [4.753, 9.271, 18.336], [6.837, 5.391, 19.856], [0.22, 5.108, 17.948], [10.054, 0.343, 22.45], [8.951, 8.731, 16.866], [2.98, 0.44, 16.892], [3.908, 6.484, 13.432], [6.464, 6.404, 16.647], [9.758, 9.875, 17.743], [3.524, 8.027, 12.983], [3.1, 4.646, 14.458], [7.79, 2.268, 17.255], [4.542, 9.458, 15.937], [6.314, 9.008, 14.847], [2.895, 3.562, 16.458], [0.563, 1.59, 15.209], [5.511, 1.213, 15.788], [8.898, 8.894, 15.112], [7.207, 3.29, 14.708], [2.788, 3.132, 12.971], [2.757, 2.439, 18.899], [7.138, 4.948, 13.998], [9.559, 3.747, 16.125], [1.237, 5.542, 14.929], [0.402, 9.112, 19.602], [5.499, 3.95, 16.681], [3.135, 8.943, 14.318], [6.375, 2.513, 16.293]]}, "structure_after_r2SCAN": {"cell_angstrom": [10.5, 10.5, 29.0], "elements": "Si O O Si O O Si O O O O O O O O O O O Si Si O Si O O O O Si Si O O Si O O Si Si O Si O Si Si O O O O Si Si O O O O O O O Si Si O O O Si Si Si O O Si O O O Si O O O Si O Hf Hf O Hf O O O Hf O O Hf O O O O O O Hf Hf Hf O O O O Hf O Hf Hf O O Hf Hf O O Hf O Hf Hf O Hf O Hf O Hf O O O O O Hf O O Hf O O O Hf O O O O O O O O O O O Hf O Hf V O O Y O V Y O Y O O O O O O O O V O O Y O O V", "tags": "110110010111001001101111011001000100010100000111100100100011011010001010111222122112212221121211222211121221122221121111221122121121211221221112111111111111111111111111", "positions_angstrom": [[4.646, 10.336, 11.228], [3.395, 6.638, 9.602], [6.627, 9.704, 5.161], [9.898, 1.922, 11.72], [8.936, 6.618, 11.317], [6.718, 4.893, 7.355], [4.509, 2.993, 8.068], [5.876, 2.95, 8.939], [7.6, 8.615, 7.453], [0.862, 1.297, 12.132], [6.868, 5.378, 12.221], [7.633, 9.46, 9.88], [5.556, 5.339, 5.018], [1.045, 4.351, 5.678], [4.42, 9.999, 9.658], [8.348, 3.036, 8.018], [1.243, 9.675, 5.292], [7.646, 4.664, 9.904], [9.894, 7.29, 10.187], [0.204, 8.68, 6.068], [4.622, 8.878, 11.976], [7.602, 10.226, 11.306], [3.505, 0.792, 11.846], [2.094, 8.874, 9.516], [4.457, 6.346, 7.137], [8.785, 0.806, 11.372], [2.148, 7.431, 10.241], [7.862, 9.688, 6.238], [9.864, 2.401, 5.981], [0.804, 6.535, 10.037], [4.021, 10.445, 8.177], [7.293, 3.114, 5.57], [2.915, 6.08, 5.044], [0.897, 2.279, 9.418], [3.371, 5.82, 8.2], [4.822, 3.277, 6.488], [7.117, 3.914, 8.598], [10.222, 8.901, 10.281], [1.555, 5.878, 5.934], [7.502, 5.973, 10.827], [3.652, 4.265, 8.617], [3.831, 10.454, 5.057], [1.917, 5.953, 7.515], [3.85, 1.557, 8.267], [6.113, 4.17, 6.016], [2.355, 1.963, 11.882], [6.691, 7.08, 9.899], [7.909, 0.505, 14.465], [6.137, 0.444, 11.431], [1.891, 1.73, 5.91], [5.171, 9.845, 7.196], [2.226, 2.504, 10.328], [8.015, 0.734, 6.726], [0.844, 2.901, 6.414], [7.565, 9.455, 14.143], [9.223, 9.119, 5.56], [2.683, 10.059, 7.342], [0.941, 3.118, 8.028], [0.682, 9.565, 9.112], [7.628, 8.115, 8.98], [2.395, 0.167, 5.855], [2.112, 7.75, 11.828], [7.773, 9.192, 12.548], [8.362, 2.306, 6.547], [0.688, 0.673, 9.103], [4.749, 7.971, 5.138], [0.517, 7.113, 5.676], [4.431, 6.442, 5.523], [8.978, 7.188, 8.865], [0.293, 8.938, 7.675], [10.154, 2.764, 10.348], [5.069, 9.499, 5.597], [4.631, 7.373, 20.169], [6.434, 1.67, 19.759], [9.088, 2.061, 14.767], [3.55, 8.886, 21.994], [4.668, 7.137, 22.283], [6.032, 0.134, 23.755], [2.783, 5.09, 18.947], [3.549, 5.391, 21.994], [4.665, 0.136, 22.28], [7.234, 7.079, 19.839], [7.162, 8.238, 17.386], [7.331, 8.88, 23.384], [3.55, 1.888, 21.992], [5.598, 5.29, 14.563], [8.8, 5.383, 21.995], [6.077, 1.88, 21.797], [8.475, 0.13, 23.805], [1.757, 7.383, 18.802], [10.074, 5.55, 15.915], [2.082, 8.884, 23.387], [4.043, 3.675, 18.196], [3.226, 3.638, 23.807], [7.805, 5.096, 17.88], [1.926, -0.1, 19.488], [8.475, 3.629, 23.804], [4.665, 3.639, 22.28], [8.48, 7.132, 23.811], [7.328, 1.879, 23.381], [1.621, 1.831, 16.545], [9.349, 2.802, 12.964], [5.239, 5.518, 18.35], [2.08, 1.886, 23.382], [0.863, 5.574, 19.575], [0.784, 3.637, 23.756], [8.802, 8.88, 21.994], [6.235, 8.76, 19.627], [8.124, 5.704, 14.853], [9.919, 7.132, 22.286], [9.915, 3.631, 22.281], [0.831, 8.875, 21.803], [7.33, 5.381, 23.384], [10.004, 0.322, 20.214], [3.628, 0.339, 18.642], [3.232, 7.139, 23.813], [0.846, 1.679, 19.757], [5.065, 3.582, 20.061], [10.086, 6.971, 20.187], [4.864, 0.221, 20.225], [6.078, 8.878, 21.799], [6.038, 7.132, 23.757], [3.67, 6.989, 18.475], [-0.122, 3.63, 20.017], [6.034, 3.635, 23.755], [2.08, 5.387, 23.386], [0.091, 1.995, 17.892], [0.827, 1.88, 21.799], [7.301, -0.056, 19.5], [9.092, 3.498, 18.109], [6.078, 5.382, 21.798], [4.276, 7.098, 16.53], [0.828, 5.38, 21.801], [7.7, 3.268, 19.648], [5.208, 1.799, 18.094], [3.226, 0.138, 23.805], [8.799, 1.879, 21.991], [9.768, 7.248, 17.012], [0.788, 7.131, 23.762], [0.784, 0.136, 23.756], [4.592, 9.07, 18.186], [6.695, 5.185, 19.708], [0.078, 4.956, 17.824], [9.916, 0.131, 22.281], [8.763, 8.582, 16.771], [2.878, 0.286, 16.722], [3.85, 6.422, 13.317], [6.337, 6.212, 16.537], [9.548, 9.762, 17.61], [3.444, 7.973, 12.925], [3.018, 4.623, 14.412], [7.738, 2.083, 16.999], [4.461, 9.286, 15.843], [6.169, 8.852, 14.657], [2.766, 3.432, 16.349], [0.416, 1.445, 15.089], [5.381, 1.032, 15.607], [8.733, 8.671, 15.015], [7.055, 3.159, 14.582], [2.724, 3.089, 12.965], [2.64, 2.235, 18.748], [7.01, 4.812, 13.898], [9.457, 3.658, 15.989], [1.144, 5.515, 14.884], [0.251, 8.899, 19.423], [5.362, 3.783, 16.517], [3.001, 8.83, 14.276], [6.219, 2.315, 16.182]]}, "run_times": ["melt and quench of 2 cells with the learned potential PET-MAD, 64 runs (168 atoms): 2,280 to 5,525 s each on 4 vCPUs (AMD EPYC, Intel Xeon).", "r²SCAN relaxation, 128 runs (168 atoms): 89 to 735 s each on 16 vCPUs (AMD EPYC, Intel Xeon).", "HSE06 single point, 4 runs (168 atoms): 454 to 712 s each on 16 vCPUs (AMD EPYC)."]}